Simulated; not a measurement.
{"formula": "HoCuPb", "space_group": "P6_3mc", "property": "surface energy and work function", "of": {"face": "(1 0 -1 2)", "terminations": ["Cu, with Pb at 0.55 Å beneath it as cut", "Pb, with Ho2Cu at 0.55 Å beneath it as cut"]}, "method": {"name": "r²SCAN on a slab", "program": "our DFT code", "known_error": "In our r²SCAN tests, work functions were 0.2 eV too low on average and up to 0.7 (37 faces of 16 crystals), and five elements' mean surface energies within 21% of measurement; compounds' are untested."}, "notes": ["The surface stress is rough: in our test on one face of a metal, it went from 0.8 to 1.9 N/m with the mesh and the thickness.", "The cut breaks 12.2 Ho–Cu (2.90 to 3.59 Å), 12.2 Ho–Pb (3.13 to 3.29 Å), 8.2 Cu–Pb (2.73 to 2.92 Å) and 4.1 Ho–Ho (3.67 Å) bonds per nm², for the two new faces together.", "The slab's two sides differ, so its energy and stress are their means, and any pair of numbers is in the order of the terminations.", "The slab is bare and stoichiometric. A learned potential (PET-OMat) chose its cut and starting positions, from which r²SCAN relaxed it, with its middle held. A reconstruction may have been missed, and no other thickness was tried.", "The values leave out spin–orbit coupling.", "The remaining notes are on the crystal's structure and ground state.", "A real form can lie above another if it is made at high pressure or temperature. DFT can also misrank two forms, as r²SCAN puts rutile above anatase, and hcp Co above bcc.", "Ho is calculated as trivalent, with its 4f electrons held in the core, so their moment and levels are left out. Its PAW file is pslibrary's, regenerated with an added f projector that was set by agreement with VASP.", "The ground state's values with spin–orbit coupling are our DFT code's without it, plus the changes that VASP finds in r²SCAN, since our DFT code can't add it with our PAW files that hold 4f electrons in the core."], "caution": "Some of these results are doubtful; see the notes after them.", "structure": {"cell": {"a": 4.555, "c": 7.335}, "sites": [["Ho", "2a", 0, 0, 0], ["Cu", "2b", "1/3", "2/3", 0.1677], ["Pb", "2b", "1/3", "2/3", 0.7696]], "relaxed_in": "r²SCAN", "starting_structure": "a calculated one from the Materials Project", "slab": {"atoms": 30, "thickness_A": 13.4, "surface_cell": {"a": 4.56, "b": 10.77, "gamma": 90.0}}}, "values": {"mean_surface_energy_J_per_m2": 1.14, "work_function_eV": [3.75, 4.05], "mean_tensile_surface_stress_averaged_over_directions_N_per_m": 1.1, "outer_atoms_move_out_from_slab_middle_A": [{"Cu": -0.88}, {"Pb": 0.16}]}, "ground_state": {"method": "r²SCAN", "program": "our DFT code", "energy_above_hull_meV_per_atom": 28, "magnetic_order_without_4f_moments": "none"}, "notes_on_the_results": {"notes": ["Relaxing moves Cu atoms by up to 1.3 Å, so the values are of a face that has rearranged, and may no longer end as it was cut.", "Another cut of this face gives 1.17 J/m², as the mean of its two sides.", "The remaining notes are on the crystal's structure and ground state.", "The crystal lies 28 meV per atom above another structure of this formula, one built by analogy with a form of HoAuPb, in space group F-43m."]}, "run_times": {"this_property": ["The learned potential PET-OMat, first guess at the structure, which DFT may not use (6 atoms): 7 s on 4 vCPUs (AMD EPYC).", "The learned potential PET-OMat, screening and relaxations of candidate slabs, 3 runs (at most 112 atoms): from 27 s (1 face) to 2.1 min (12 faces) on 16 vCPUs, summing to 3.5 min.", "Our DFT code, r²SCAN relaxation in a fixed cell, 6 runs (cell with vacuum): from 15 s (12 atoms, 64 k-points, 5 steps) to 4.8 min (60 atoms, 16 k-points, 6 steps) on 16 vCPUs (AMD EPYC), summing to 9.3 min.", "Our DFT code, r²SCAN single point, 7 runs: from 31 s (12 atoms, 756 k-points) to 5.1 min (60 atoms, 36 k-points, cell with vacuum) on 16 vCPUs (AMD EPYC), summing to 12 min.", "Our DFT code, r²SCAN single point, 4 runs: from 26 s (6 atoms, 1,296 k-points) to 3.4 min (6 atoms, 1,800 k-points) on 4 vCPUs (AMD EPYC), summing to 6.8 min.", "Together these used 7.0 vCPU-hours.", "These runs were for 6 cuts of its faces together."]}}